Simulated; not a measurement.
{"formula": "Ba2AgAu", "space_group": "P2_1/m", "property": "optical response and colour of a metal", "method": {"name": "r²SCAN", "program": "dft", "known_error": "In our tests on 21 metals, its reflectance near 633 nm missed the measured one by 4 percentage points in the median, but by 19 to 28 in copper, TiN and AuAl₂, and in an earlier test by 38 in VN."}, "notes": ["The spectrum is that of independent particles, without local fields or spin–orbit coupling. The free electrons' damping isn't calculated, but taken as 0.1 eV. The transitions between bands are smeared by 0.1 eV, and their lifetimes, which would smooth peaks and dips, are left out.", "A reflectance is a flat surface's at normal incidence, and the colour is that of its mirror reflection in daylight. They and ε are means over polarisations. The film is free-standing and has that mean ε, and the sunlight is AM1.5G. The sphere is far smaller than the wavelength, and a value for a range is a mean over photon energy.", "r²SCAN puts the filled d bands of Ag and Au too high, so any transitions from them begin too low, in a true metal by some tenths of an eV.", "The lowest plasmon is taken as the first energy at which ε₁ rises through zero with an ε₂ under 2, or under 5 if that zero is sharp. The strongest peak of energy loss can lie far higher."], "structure": {"cell": {"a": 6.519, "b": 4.99, "c": 8.557, "beta": 90.43}, "sites": [["Ba", "2e", 0.1295, 0.25, 0.1927], ["Ba", "2e", 0.358, 0.25, 0.6746], ["Ag", "2e", 0.6116, 0.25, 0.0318], ["Au", "2e", 0.8581, 0.25, 0.54]], "relaxed_in": "r²SCAN", "starting_structure": "a calculated one from the Open Quantum Materials Database"}, "values": {"unscreened_plasma_energy_of_free_electrons_eV": 2.69, "least_unscreened_plasma_energy_over_polarisations_eV": 2.41, "polarisation_of_plasmon_and_onset": "in the direction in which the crystal conducts best", "lowest_plasmon_eV": 7.55, "interband_onset_eV": null, "reflectance_percent": {"450 nm": 35, "550 nm": 54, "633 nm": 57, "650 nm": 58}, "permittivity_at_633_nm": {"ε1": -5.6, "ε2": 9.6}, "interband_ε2": {"0.5 eV": 51, "0.75 eV": 38, "1 eV": 29, "1.25 eV": 20, "1.5 eV": 14, "2 eV": 9.0, "3 eV": 4.9, "5 eV": 4.1}, "plasmonic_quality_−ε1/ε2_at_633_nm": 0.59, "colour_CIELAB": {"L*": 78, "a*": -2, "b*": 20, "C*": 20}, "sunlight_absorbed_by_an_opaque_piece_percent": 44, "daylight_through_a_10_nm_film_percent": 50, "width_of_hyperbolic_range_eV": 0.0, "absorption_of_a_small_sphere_in_water_um2_per_um3": {"400 to 700 nm": 37, "700 to 1350 nm": 7.9}, "mean_interband_ε2_from_800_to_2500_nm": 29}, "ground_state": {"method": "r²SCAN", "program": "dft", "energy_above_hull_meV_per_atom": 0, "magnetic_order": "none"}, "notes_on_the_results": {"notes": ["The free electrons' plasma energy is 2.69 eV (3.0 along b, 2.6 at 40° from a and 2.4 at 41° from c). The plasmon is given for light polarised in the direction in which the crystal conducts best. That polarisation's ε₁ first rises through zero at 2.64 eV, but with an ε₂ of 4.2 that is too damped to count as a plasmon. With such a loss a zero counts only if its width is under a fifth of its energy, and this one's width is 0.70 eV. The lowest zero that is sharp, or has little loss, is the plasmon at 7.55 eV.", "Up to 8 eV, the mean ε₂ of the transitions between bands has a local peak of 4.5 at 4.8 eV. For light polarised in the direction in which the crystal conducts best, the ε₂ of the transitions between bands is already over 1 at 0.3 eV, the lowest energy that is looked at, so no onset is given. A clear window, in which it stays under 1 just above the plasmon, is looked for only where the plasmon lies under 5 eV.", "At 633 nm, depending on the polarisation, the reflectance runs from 51 to 61%, a contrast of 9 points by the unrounded values.", "Between 0.5 and 5 eV, a small sphere of it in water absorbs with its most prominent peak at 2.48 eV, where its cross-section for each volume is 55 μm² per μm³ and ε is −2.8 + 3.6i for the polarisation that absorbs most. By 5 eV that cross-section has risen further, to 74. The sphere's plasmon needs ε₁ near −3.5 and a small ε₂.", "From 2.63 eV to 4.43 eV, ε₁ is negative for one polarisation and positive for another, and that is the widest of several such stretches. But to count as hyperbolic it has to be larger in size than ε₂ in both, and no such range is 0.05 eV wide. Within that stretch it comes nearest at 3.34 eV, where ε is −1.3 + 5.4i at 20° from a and 1.2 + 5.3i at 20° from c."]}, "run_times": {"this_property": ["r²SCAN single point with independent-particle optics (8 atoms, 224 k-points, 112-point k-mesh for the optics, 153 bands, k·p interpolation between the k-points): 1.8 min on 4 vCPUs (AMD EPYC)."]}}